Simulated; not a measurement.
{"formula": "LaPt2", "space_group": "Fd-3m", "property": "relaxed structure and ground state", "method": {"name": "vdW-DF2", "program": "VASP 6.6.1", "in_general": "The crystal is relaxed with density functional theory in VASP, a plane-wave PAW code, using vdW-DF2, a nonlocal van der Waals functional, with spin. DFT starts from a learned potential's guess (PET-MAD or PET-OMat) where that lies near the starting structure, and from the starting structure too where the guess goes far. A few collinear magnetic orders are tried wherever a moment survives, and the relaxation keeps the starting symmetry unless such an order lowers it. All this is at 0 K, for perfectly ordered crystals, without zero-point energy, spin–orbit coupling or a Hubbard U. VASP gives the energies, forces and stresses, and our own optimiser moves the atoms and the cell, with the stress corrected for the finite cutoff."}, "structure": {"origin_choice": 2, "cell": {"a": 8.133}, "sites": [["La", "8a", 0.125, 0.125, 0.125], ["Pt", "16d", 0.5, 0.5, 0.5]], "relaxed_in": "vdW-DF2", "starting_structure": "a measured one from the Crystallography Open Database", "before_relaxation": {"space_group": "Fd-3m", "origin_choice": 2, "cell": {"a": 7.781}, "sites": [["La", "8a", 0.125, 0.125, 0.125], ["Pt", "16d", 0.5, 0.5, 0.5]]}}, "values": {"volume_Å3_per_atom": 22.42, "density_g_per_cm3": 13.06, "formation_energy_eV_per_atom": -1.126, "band_gap_eV": 0.0, "magnetic_order": "none"}, "measured": ["Measured at an unlisted temperature: a = 7.781 Å (Erdmann and Keller, Journal of Solid State Chemistry 7, 40, 1973; COD 1523578). The relaxed volume is 14.2% larger."], "notes_on_the_results": {"notes": ["Relaxed LaPt₂: space group Fd-3m, 6 atoms in the primitive cell, 22.42 Å³ per atom, 13.06 g/cm³", "Neighbours: La has 12 Pt at 3.37 Å and 4 La at 3.52 Å. Pt has 6 Pt at 2.88 Å and 6 La at 3.37 Å [icosahedron].", "Formation energy: −1.126 eV per atom, from double hcp La (space group P6_3/mmc) and fcc Pt (space group Fm-3m).", "Magnetism: no moments. No lower state came from starting with parallel spins.", "Band gap (vdW-DF2): none, so it is a metal. The density of states at the Fermi level, averaged over about 0.1 eV, is 0.35 per eV per atom."]}, "run_times": {"this_calculation": ["VASP, vdW-DF2 single point, 4 runs (6 atoms): from 44 s (6×6×6 k-mesh, light settings) to 91 s (4×4×4 k-mesh, spin-polarised, light settings) on 16 vCPUs (AMD EPYC), summing to 4.1 min.", "The learned potential PET-OMat, finite-difference Hessian to precondition DFT's relaxation (6 atoms): 10 s on 4 vCPUs (AMD EPYC).", "VASP, vdW-DF2 relaxation (6 atoms, 6×6×6 k-mesh, 3 steps): 3.1 min on 16 vCPUs (Intel Xeon).", "VASP, vdW-DF2 single point with band energies (6 atoms, 7×7×7 k-mesh, bands at 47 k-points): 6.0 min on 16 vCPUs (AMD EPYC).", "Together these used 3.5 vCPU-hours."]}}